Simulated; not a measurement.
{"formula": "SnHBr3", "space_group": "P2_1/c", "property": "relaxed structure and formation energy", "method": {"name": "r²SCAN+rVV10", "program": "dft", "known_error": "On molecular and organic crystals with hydrogen in our tests, none with a Hubbard U, it put 14 formation energies 0.1 eV per atom below their measured enthalpies, and made volumes 5% too small, on average. Its competing phases and elements may have used any of our builds. Put on one zero, their energies agreed within 0.13 meV per atom in nine of ten, but about one magnetic run in fifty ended in another state."}, "notes": ["The values with spin–orbit coupling rest on a further run, with no atom moved. All the others leave it out.", "The hull is built from a list of measured and predicted phases of these elements, in the same method. Most of those were relaxed by a learned potential and then loosely by DFT, which in a few left the potential's cell as it was.", "The formation energy leaves out zero-point energy, which matters with so much hydrogen.", "A label such as Br1 counts that element's sites, in the structure's order.", "Our list of phases has no other structure of this formula, so none was compared.", "The gap of a halide in r²SCAN+rVV10 is typically 25 to 35% too narrow, by our tests."], "caution": "Some of these results are doubtful; see the notes after them.", "structure": {"cell": {"a": 7.591, "b": 6.88, "c": 11.485, "beta": 106.15}, "sites": [["Sn", "4e", 0.104, 0.2374, 0.1006], ["H", "4e", 0.3964, 0.6748, 0.8795], ["Br", "4e", 0.0273, 0.1179, 0.3631], ["Br", "4e", 0.2472, 0.5922, 0.4662], ["Br", "4e", 0.5068, 0.0285, 0.6702]], "relaxed_in": "r²SCAN+rVV10", "before_relaxation": {"source": "a calculated one from the Alexandria database", "space_group": "P2_1/c", "cell": {"a": 8.359, "b": 7.482, "c": 11.311, "beta": 92.97}, "sites": [["Sn", "4e", 0.081, 0.2464, 0.0778], ["H", "4e", 0.4289, 0.722, 0.8921], ["Br", "4e", 0.0758, 0.0885, 0.3516], ["Br", "4e", 0.2175, 0.5885, 0.4692], ["Br", "4e", 0.4625, 0.1063, 0.669]]}}, "values": {"formation_energy_eV_per_atom": -0.575, "energy_above_hull_meV_per_atom": 47, "cohesive_energy_eV_per_atom": 2.62, "band_gap_eV": 3.06, "gap_is_direct": false, "least_direct_gap_eV": 3.11, "density_g_per_cm3": 4.14, "volume_Å3_per_atom": 28.81, "magnetic_order": "none", "formation_energy_with_spin_orbit_eV_per_atom": -0.568, "band_gap_with_spin_orbit_eV": 2.99, "least_direct_gap_with_spin_orbit_eV": 3.04, "dimensions_of_bonding": 1, "is_polar": false, "nearest_neighbours_Å": {"H–Br": 1.45, "Sn–Br": 2.75}, "neighbours": {"Sn": "6 Br at 2.75 to 3.35 Å [1 more Br at 3.83 Å]", "H": "1 Br at 1.45 Å, facing 1 Br at 2.34 Å (Br–H···Br 178°)", "Br1": "3 Sn (1 at 2.81, 1 at 2.87 and 1 at 3.33 Å, the nearest two 100° apart)", "Br2": "1 H at 2.34 Å (bonded to another atom) and 2 Sn at 2.75 and 3.10 Å (Sn–Br–Sn 88°)", "Br3": "1 H at 1.45 Å and 1 Sn at 3.35 Å"}, "lowest_mixture_of_other_formulas": [{"formula": "SnBr4", "space_group": "P2_1/c", "share_of_atoms": 0.5, "formation_energy_eV_per_atom": -0.744, "structure_is_from": "the Materials Project"}, {"formula": "SnBr2", "space_group": "Pnma", "share_of_atoms": 0.3, "formation_energy_eV_per_atom": -0.832, "structure_is_from": "the Materials Project"}, {"formula": "H2", "space_group": "I4/mmm", "share_of_atoms": 0.2, "formation_energy_eV_per_atom": -0.004, "structure_is_from": "the Materials Project"}], "energy_above_that_mixture_meV_per_atom": 47}, "notes_on_the_results": {"notes": ["DFT reaches this structure both by itself and after a learned potential has taken the relaxation's first steps. No distortion of lower symmetry was looked for, except any that an order of spins or orbitals brings, so the crystal may be unstable against one.", "The crystal's relaxation moved far from the starting structure.", "Through its 6 Br, Sn shares edges with 2 Sn, and corners with 4 Sn (Sn–Br–Sn 121 to 139°).", "The strongest bonds, judged by their lengths, form chains and separate HBr groups, and the shortest contact between those is H–Br at 2.34 Å. Between atoms other than H it is Sn–Br at 3.33 Å.", "The formation energy is relative to grey Sn, H₂ molecules and solid Br₂.", "No moments survive from a start with parallel spins.", "The band gap is indirect, from Γ to a point near k = (0.15, 0, 0.24). At their nearest, the two edges' k-points lie 0.22 Å⁻¹ apart. The least direct gap lies at a point near k = (0.01, 0, 0.2). Here k is in the reciprocal axes of the conventional cell."]}, "run_times": {"relaxation_and_ground_state": ["The learned potential PET-MAD, first guess at the structure, which DFT may not use (20 atoms): 12 s on 4 vCPUs (AMD EPYC).", "r²SCAN+rVV10 single point, 2 runs (20 atoms, 18 k-points, spin-polarised): 10 to 14 s each on 16 vCPUs (Intel Xeon).", "r²SCAN+rVV10 single point (20 atoms, 12 k-points): 11 s on 4 vCPUs (Intel Xeon).", "r²SCAN+rVV10 relaxation, 5 runs (20 atoms): from 5 s (18 k-points, 2 steps) to 17 s (72 k-points, 2 steps) on 16 vCPUs, summing to 66 s.", "r²SCAN+rVV10 single point with band energies, 3 runs (20 atoms, 18 k-points): from 11 s (bands at 47 k-points) to 27 s (bands at 22 k-points) on 16 vCPUs (Intel Xeon), summing to 51 s.", "r²SCAN+rVV10+SOC single point with band energies (20 atoms, 12 k-points, bands at 16 k-points): 23 s on 16 vCPUs (Intel Xeon).", "Together these used 45 vCPU-minutes."]}}